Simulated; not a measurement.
{"formula": "BaAu2SiSe3S", "space_group": "P1", "property": "spin–orbit splittings at the band edges", "method": {"name": "r²SCAN with spin–orbit coupling", "program": "dft", "known_error": "In our tests on 11 semiconductors with no atom heavier than tellurium, r²SCAN's split-off energies were typically 5% under the measured ones (in Carrier and Wei, arXiv:cond-mat/0403409), while its gaps are usually too narrow, and its spin splittings have had only one test against measurement (Sakano et al., arXiv:1205.3005)."}, "notes": ["The bands, and so the gap, were made self-consistent with spin–orbit coupling, with no atom moved.", "Coordinates of k are in the reciprocal axes of the conventional cell."], "caution": "The crystal's structure or ground state is in some doubt; see the notes after the results.", "structure": {"cell": {"a": 6.518, "b": 6.527, "c": 6.517, "alpha": 74.21, "beta": 60.23, "gamma": 60.78}, "sites": [["Ba", "1a", 0, 0, 0], ["Au", "1a", 0.1731, 0.3166, 0.3244], ["Au", "1a", 0.8344, 0.6671, 0.6837], ["Si", "1a", 0.4877, 0.5002, 0.5113], ["Se", "1a", 0.4648, 0.5118, 0.1677], ["Se", "1a", 0.5375, 0.8301, 0.4942], ["Se", "1a", 0.8411, 0.1634, 0.5232], ["S", "1a", 0.1521, 0.4924, 0.8264]], "relaxed_in": "r²SCAN+rVV10", "starting_structure": "a calculated one from the Open Quantum Materials Database"}, "values": {"r²SCAN_gap_without_the_coupling_eV": 1.03, "r²SCAN_gap_with_the_coupling_eV": 0.98, "valence_top_at": "near k = (−0.04, 0.48, 0.48)", "conduction_bottom_at": "Γ", "valence_spin_splitting_meV": 17, "valence_spin_splitting_coefficient_α_eV_Å": 0.3, "conduction_spin_splitting_meV": 0, "conduction_spin_splitting_coefficient_α_eV_Å": 0.2}, "ground_state": {"method": "r²SCAN+rVV10", "program": "dft", "energy_above_hull_meV_per_atom": 46, "magnetic_order": "none"}, "notes_on_the_results": {"notes": ["Without the coupling, neither edge is a threefold level that lies clear of the other bands, so no split-off energy is given.", "Spins at the valence edge: the band's two branches lie 17 meV apart. The edge lies 0.040 Å⁻¹ from the zone-boundary point k = (0, 0.5, 0.5), where time reversal makes them meet, and 5.2 meV higher than the band there. Near that point they part by 2αk, with a linear coefficient α of 0.30 eV Å roughly along [1 −3 1], 0.25 roughly along [3 −1 −2], and 0.17 at right angles to both. The edge's offset is partly in a direction with less splitting, and parts the levels only as 0.028 Å⁻¹ would at the largest α. The spins point towards the point or away from it, in a radial pattern, one way where k lies roughly along [0 1 −1] and the other way where it lies across that. Their component along any one axis makes up at most 51% of their squared length, with each direction of k weighted by its splitting squared. Rashba's pattern makes up 1% of the spins' squared length, with the same weights.", "Spins at the conduction edge: the band's two branches lie within 1 meV of each other. Near Γ they part by 2αk, with a linear coefficient α of 0.20 eV Å roughly along [3 −2 2], 0.17 roughly along [1 1 −1], and next to nothing at right angles to both. The spins turn the opposite way to k as k goes round the point, in Dresselhaus's pattern. Their component along any one axis makes up at most 60% of their squared length, with each direction of k weighted by its splitting squared. Rashba's pattern makes up 2% of the spins' squared length, with the same weights.", "The remaining notes are on the crystal's structure and ground state.", "At its size, the gap in r²SCAN+rVV10 is typically 20 to 40% too narrow, by our tests, and can be under half the real one."]}, "run_times": {"this_property": ["r²SCAN single point (8 atoms, 4×4×4 k-mesh): 18 s on 4 vCPUs (AMD EPYC).", "r²SCAN single point (8 atoms, 6×6×6 k-mesh): 21 s on 16 vCPUs (AMD EPYC).", "r²SCAN single point with band energies (8 atoms, 4×4×4 k-mesh, bands at 228 k-points): 18 s on 16 vCPUs (AMD EPYC).", "r²SCAN single point with band energies (8 atoms, 4×4×4 k-mesh, bands at 30 k-points): 26 s on 4 vCPUs (AMD EPYC).", "r²SCAN+SOC single point with band energies (8 atoms, 4×4×4 k-mesh, with a search for the band edges over many further k-points): 64 s on 16 vCPUs (AMD EPYC).", "Together these used 30 vCPU-minutes."]}}